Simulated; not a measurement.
{"formula": "BaIrAgIn2", "space_group": "P4/mmm", "property": "relaxed structure and formation energy", "method": {"name": "r²SCAN", "program": "dft", "known_error": "On alloys and other crystals with few anions or none in our tests, it missed measured formation enthalpies by 0.05 eV per atom and volumes by 1.5% on average. Its competing phases and elements may have used any of our builds. Put on one zero, their energies agreed within 0.13 meV per atom in nine of ten, but about one magnetic run in fifty ended in another state."}, "notes": ["A learned potential took the relaxation's first steps, and DFT finished it. No distortion of lower symmetry was looked for, except any that an order of spins or orbitals brings, so the crystal may be unstable against one.", "The values with spin–orbit coupling rest on a further run, with no atom moved. All the others leave it out.", "The hull is built from a list of measured and predicted phases of these elements, in the same method. Most of those were relaxed by a learned potential and then loosely by DFT, which in a few left the potential's cell as it was.", "In our tests the cohesive energies of 22 transition metals missed by 0.4 eV per atom on average, and a compound carries its elements' errors in proportion.", "The states at the Fermi level are averaged over about 0.1 eV.", "The formation energy is relative to bcc Ba, fcc Ir, fcc Ag and tetragonal In.", "Our list of phases has no other structure of this formula, so none was compared."], "structure": {"cell": {"a": 5.091, "c": 5.424}, "sites": [["Ba", "1a", 0, 0, 0], ["Ir", "1d", 0.5, 0.5, 0.5], ["Ag", "1c", 0.5, 0.5, 0], ["In", "2e", 0, 0.5, 0.5]], "relaxed_in": "r²SCAN", "before_relaxation": {"source": "a calculated one from the Alexandria database", "space_group": "P4/mmm", "cell": {"a": 5.137, "c": 5.452}, "sites": [["Ba", "1a", 0, 0, 0], ["Ir", "1d", 0.5, 0.5, 0.5], ["Ag", "1c", 0.5, 0.5, 0], ["In", "2e", 0, 0.5, 0.5]]}}, "values": {"formation_energy_eV_per_atom": -0.3, "energy_above_hull_meV_per_atom": 102, "cohesive_energy_eV_per_atom": 3.67, "band_gap_eV": 0.0, "states_at_fermi_level_per_eV_per_atom": 0.34, "unenhanced_sommerfeld_coefficient_mJ_per_K2_per_mol_of_atoms": 0.81, "density_g_per_cm3": 7.88, "volume_Å3_per_atom": 28.11, "magnetic_order": "none", "formation_energy_with_spin_orbit_eV_per_atom": -0.301, "band_gap_with_spin_orbit_eV": 0.0, "states_at_fermi_level_with_spin_orbit_per_eV_per_atom": 0.32, "dimensions_of_bonding": 3, "is_polar": false, "nearest_neighbours_Å": {"Ir–In": 2.55, "Ir–Ag": 2.71, "Ba–Ag": 3.6}, "neighbours": {"Ba": "4 Ag at 3.60 Å and 8 In at 3.72 Å [cuboctahedron]", "Ir": "4 In at 2.55 Å and 2 Ag at 2.71 Å", "Ag": "2 Ir at 2.71 Å (180° apart) and 4 Ba at 3.60 Å", "In": "2 Ir at 2.55 Å (180° apart), 4 In at 3.60 Å, 4 Ba at 3.72 Å and 4 Ag at 3.72 Å"}, "lowest_mixture_of_other_formulas": [{"formula": "BaIrIn2", "space_group": "Cmcm", "share_of_atoms": 0.8, "formation_energy_eV_per_atom": -0.503, "structure_is_from": "the Materials Project"}, {"formula": "Ag", "share_of_atoms": 0.2}], "energy_above_that_mixture_meV_per_atom": 102}, "notes_on_the_results": {"notes": ["No lower state came from starting with parallel or opposed spins."]}, "run_times": {"relaxation_and_ground_state": ["The learned potential PET-MAD, first guess at the structure, which DFT may not use (5 atoms): 10 s on 4 vCPUs (AMD EPYC).", "r²SCAN single point, 11 runs: from 8 s (5 atoms, 256 k-points, light settings) to 23 s (10 atoms, 128 k-points, spin-polarised, light settings) on 4 vCPUs (Intel Xeon), summing to 2.5 min.", "r²SCAN relaxation (5 atoms, 288 k-points, 5 steps): 14 s on 4 vCPUs (Intel Xeon).", "r²SCAN single point with band energies (5 atoms, 320 k-points, bands at 165 k-points): 9 s on 4 vCPUs (Intel Xeon).", "r²SCAN single point with density of states (5 atoms, 128 k-points, 1,024-point k-mesh for the density of states): 17 s on 4 vCPUs (Intel Xeon).", "r²SCAN+SOC single point with density of states (5 atoms, 128 k-points, 1,024-point k-mesh for the density of states): 15 s on 16 vCPUs (Intel Xeon).", "Together these used 17 vCPU-minutes."]}}